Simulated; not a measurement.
{"formula": "CuAgAl", "space_group": "I4mm", "property": "optical response and colour of a metal", "method": {"name": "r²SCAN", "program": "dft", "known_error": "In our tests on 21 metals, its reflectance near 633 nm missed the measured one by 4 percentage points in the median, but by 19 to 28 in copper, TiN and AuAl₂, and in an earlier test by 38 in VN."}, "notes": ["The spectrum is that of independent particles, without local fields or spin–orbit coupling. The free electrons' damping isn't calculated, but taken as 0.1 eV. The transitions between bands are smeared by 0.1 eV, and their lifetimes, which would smooth peaks and dips, are left out.", "A reflectance is a flat surface's at normal incidence, and the colour is that of its mirror reflection in daylight. They and ε are means over polarisations. The film is free-standing and has that mean ε, and the sunlight is AM1.5G. The sphere is far smaller than the wavelength, and a value for a range is a mean over photon energy. The dip is the lowest clear local minimum from 390 to 750 nm, and its place is only rough.", "r²SCAN puts the filled d bands of Cu and Ag too high, so any transitions from them begin too low, in a true metal by some tenths of an eV.", "The lowest plasmon is taken as the first energy at which ε₁ rises through zero with an ε₂ under 2, or under 5 if that zero is sharp. The strongest peak of energy loss can lie far higher. Over 8 eV ε₁ often grazes zero, so the plasmon can be many eV wide, and another zero could have counted. Its energy hasn't been tested against measurement."], "values": {"unscreened_plasma_energy_of_free_electrons_eV": 7.47, "least_unscreened_plasma_energy_over_polarisations_eV": 5.88, "polarisation_of_plasmon_and_onset": "across c", "lowest_plasmon_eV": 12.49, "interband_onset_eV": null, "reflectance_percent": {"450 nm": 56, "550 nm": 55, "633 nm": 66, "650 nm": 69}, "permittivity_at_633_nm": {"ε1": -9.7, "ε2": 12}, "dip_in_reflectance": {"wavelength_nm": 550, "reflectance_percent": 55}, "interband_ε2": {"0.5 eV": 13, "0.75 eV": 20, "1 eV": 37, "1.25 eV": 35, "1.5 eV": 17, "2 eV": 11, "3 eV": 13, "5 eV": 4.4}, "plasmonic_quality_−ε1/ε2_at_633_nm": 0.82, "colour_CIELAB": {"L*": 80, "a*": 5, "b*": 1, "C*": 5}, "sunlight_absorbed_by_an_opaque_piece_percent": 29, "daylight_through_a_10_nm_film_percent": 30, "width_of_hyperbolic_range_eV": 0.0, "absorption_of_a_small_sphere_in_water_um2_per_um3": {"400 to 700 nm": 18, "700 to 1350 nm": 3.2}, "mean_interband_ε2_from_800_to_2500_nm": 26}, "structure": {"cell": {"a": 3.125, "c": 8.796}, "sites": [["Cu", "2a", 0, 0, 0], ["Ag", "2a", 0, 0, 0.3219], ["Al", "2a", 0, 0, 0.6417]], "relaxed_in": "r²SCAN", "starting_structure": "a calculated one from the Alexandria database"}, "ground_state": {"method": "r²SCAN", "program": "dft", "energy_above_hull_meV_per_atom": 74, "magnetic_order": "none"}, "notes_on_the_results": {"notes": ["The DFT code found the electrons' ground state again for the spectrum, with its own PAW datasets, at the structure that an earlier build had relaxed. The spectrum's ε₁ includes, at each photon energy, the part from the empty bands above those that are summed, and from the atoms' cores where their datasets allow that.", "The free electrons' plasma energy is 7.47 eV (8.1 across c and 5.9 along c). The plasmon is given for light polarised across c, where the crystal conducts best. With the transitions between bands, the lowest plasmon lies at 12.49 eV, where that polarisation's ε₁ rises through zero and ε₂, with the free electrons' part, is 1.5.", "Up to 8 eV, the mean ε₂ of the transitions between bands has local peaks of 41 at 1.1 eV and 14 at 2.5 eV. For light polarised across c, the ε₂ of the transitions between bands is already over 1 at 0.3 eV, the lowest energy that is looked at, so no onset is given. A clear window, in which it stays under 1 just above the plasmon, is looked for only where the plasmon lies under 5 eV.", "At 633 nm, depending on the polarisation, it reflects 64% across c and 71% along c, a contrast of 7 points.", "The absorption of a small sphere of it in water has no strong, clear peak between 0.5 and 5 eV, but rises to 118 μm² per μm³ by 5 eV. The sphere's plasmon needs ε₁ near −3.5 and a small ε₂.", "From 0.72 eV to 1.10 eV, ε₁ is negative for one polarisation and positive for another. But to count as hyperbolic it has to be larger in size than ε₂ in both, and no such range is 0.05 eV wide. Within that stretch it comes nearest at 0.82 eV, where ε is −79 + 31i across c and 22 + 42i along c.", "ε₁ only grazes zero at the plasmon of 12.49 eV, so a small change in ε₁ would remove that crossing. At energies just above the plasmon it stays under 0.04, and it turns negative again at 13.16 eV. Its widest positive stretch after that is from 13.63 eV to the spectrum's end, at 20.89 eV.", "The remaining notes are on the crystal's structure and ground state.", "The crystal's relaxation began in space group Imm2 with 3 atoms in the primitive cell, and ended within 0.03 Å of the higher symmetry of space group I4mm."]}, "run_times": {"this_property": ["r²SCAN single point with independent-particle optics (3 atoms, 1,536 k-points, 15 empty bands, k·p interpolation between 768 of the k-points): 14 s on 16 vCPUs (Intel Xeon)."]}}